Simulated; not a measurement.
{"formula": "Sr2Rh3Ir", "space_group": "R-3m", "property": "plasma frequency and Fermi velocity", "method": {"name": "r²SCAN", "program": "The DFT code and BoltzTraP2 26.3.1", "known_error": "In our tests on 28 metals, its plasma frequencies missed the measured ones by 13% in the median and were mostly too high, most of all in the magnets Fe and FeSn, at 1.7 and 2.6 times the measured."}, "notes": ["BoltzTraP2 interpolated the bands from 189 irreducible k-points. The sums over the Fermi surface are at 300 K, without spin–orbit coupling. The plasma frequency is Drude's, unscreened. All electrons are taken to have one mean free path λ, which isn't calculated. Correlations that make electrons heavier are left out.", "These are the figures of the magnetic order that is given, and can change much with that order.", "The remaining notes are on the crystal's structure and ground state.", "The magnetic orders were compared without spin–orbit coupling, which is strong on Ir, and can change which is lowest."], "caution": "The crystal's structure or ground state is in some doubt; see the notes after the results.", "structure": {"cell": {"a": 5.49, "c": 13.092}, "sites": [["Sr", "6c", 0, 0, 0.3744], ["Rh", "9d", 0.5, 0, 0.5], ["Ir", "3a", 0, 0, 0]], "relaxed_in": "r²SCAN", "starting_structure": "a calculated one from the Alexandria database"}, "values": {"plasma_frequency_eV": 4.2, "rms_fermi_velocity_1e5_m_per_s": 4.1, "resistivity_times_mean_free_path_1e-16_ohm_m2": 13.2, "lowest_plasma_frequency_eV": 4.04, "highest_plasma_frequency_eV": 4.52, "resistivity_times_mean_free_path_along_best_axis_1e-16_ohm_m2": 11.6, "resistivity_times_mean_free_path_along_worst_axis_1e-16_ohm_m2": 14.1, "spin_polarisation_of_current_percent": 26}, "ground_state": {"method": "r²SCAN", "program": "dft", "energy_above_hull_meV_per_atom": 7, "magnetic_order": "ferromagnetic", "kind_of_order_is_decided_in_this_method": false}, "notes_on_the_results": {"notes": ["The plasma frequency is 4.04 eV in the ab plane and 4.52 along c, with a root mean square of 4.20.", "The resistivity times λ is 14.1 × 10⁻¹⁶ Ω m² in the ab plane and 11.6 along c, with a harmonic mean of 13.2.", "The mean plasma frequency is 3.33 eV for the majority spin and 2.56 eV for the minority spin, which add in squares. In these sums the two spins have 0.30 and 0.46 states per eV and atom, with root-mean-square velocities of 5.16 and 3.22 × 10⁵ m/s. With one relaxation time, the current's spin polarisation is 26%, in favour of the majority spin.", "The remaining notes are on the crystal's structure and ground state.", "The magnetic order is undecided, since the lowest states are too close to rank with confidence. DFT often gives a metal weak moments that the real one lacks, so this one's may not be real.", "Spin–orbit coupling takes the ground state's largest spin moment from 0.35 to 0.24 μB."]}, "run_times": {"this_property": ["r²SCAN single point with band energies, 3 runs (6 atoms, 9×9×9 k-mesh, spin-polarised): from 14 s (bands at 85 k-points) to 23 s (bands at 189 k-points) on 16 vCPUs (AMD EPYC), summing to 52 s.", "BoltzTraP2, band interpolation and Boltzmann transport, 2 runs (6 atoms, 17 bands): 12 s (85 irreducible k-points) and 13 s (189 irreducible k-points) on 4 vCPUs (Intel Xeon).", "Together these used 16 vCPU-minutes."]}}